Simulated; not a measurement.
{"film": "hydrogenated amorphous carbon (a-C:H) with 36% H", "guest": "Ge", "method": "Plane-wave PAW DFT in our DFT code, at Γ, in fixed periodic cells with one added atom of the guest. Many starts were proposed by a learned potential, and r²SCAN found every structure here, with a cutoff of 330 eV, coarse grids and a held total spin. Energies are single points at those structures, with a free spin and the program's search for lower electronic states, in r²SCAN, r²SCAN+rVV10 and PBEsol at 570 eV, and in HSE06 and DD-PBE0 at 510 eV. (The cutoffs are smooth, and the program's warnings quote their upper ends, 10% higher.) Another method may prefer another site, spin or path than r²SCAN's. DD-PBE0 is PBE0 with 1/ε∞ of exact exchange, here 0.27. A full shell with a wide gap was tested for a magnetic state only in r²SCAN. There is no spin–orbit coupling, and no thermal or zero-point term. A cell's highest filled and lowest empty Kohn–Sham levels are given where they lie at the guest, shifted for its images, which can put them outside the gap.", "cells": "The film is modelled by 5 periodic cells, with no surface, which were chosen from 12 for a low energy and a wide gap. Each was built from chosen groups, with no dangling bond, by Wooten, Winer and Weaire's bond switching on our own rough springs, at a chosen 1.75 g/cm³, so its chemistry is assumed, and a deposited film has more defects. The learned potential PET-MAD-S 1.6 then relaxed each, with or without a brief anneal, and kept whichever of 20 or more local disturbances lowered it, and r²SCAN+rVV10 relaxed it to zero stress. This record uses 2 of them.", "check_against_measurements": "We found no measured energy of solution or charge level to check these against. Ten ions' bonds in silica, two silicate glasses and As₂Se₃ were a mean of 3.7% from those in X-ray absorption, and mostly too long, which missed our mark of 3%. The measured ions have compensating charges nearby, which these lack, and six are in a glass of another composition.", "known_errors": "Cells scatter by a median 0.14 eV, and in 10 trials another seed's first search moved the stablest energy by a mean of 0.15 eV (each about 6% of a typical one), and at worst by 0.65 eV. In cells four times as large, 9 energies at charge +1 moved by a mean of 0.02 eV (about 1%), 16 at +2 by 0.10 eV (2%), and 10 at higher charges by 0.25 eV (5%), and at worst by 0.53 eV. About a tenth of charged sites have a potential that is centred away from the guest, and can be further off. VASP's r²SCAN, at the same structures, differed from 21 energies of solution by a mean of 0.04 eV (1.5%). A search twice as hard found a site over 0.1 eV lower for 16 of 81 charges, and ended that much higher for 3. Real films have rarer and deeper sites, and other defects, than a few small cells do, and their density may differ.", "film_alone": {"atoms_in_a_cell": {"C": 96, "H": 54}, "density_g_per_cm3": 1.75, "r²SCAN_permittivity_at_Γ_as_a_median_of_three_cells": {"static": 3.82, "optical": 3.73}, "gap_at_Γ_eV": {"r²SCAN": 2.42, "r²SCAN+rVV10": 2.41, "PBEsol": 2.22, "HSE06": 3.15, "DD-PBE0": 4.03}}, "definitions": "An energy of solution is that of moving one atom from its own crystal (diamond-type Ge, relaxed in each semilocal method on a dense mesh), or from the vacuum, to the lowest site found in a cell. Any electrons go to or from the middle of that method's gap. A real contact sets another Fermi level, and each eV higher adds the charge × 1 eV, so a negative energy needn't mean that the metal dissolves. A charge is the whole cell's, and needn't be the guest's oxidation state. Its images are corrected by Kumagai and Oba's scheme. Charges from 0 to +2 were tried. A learned potential relaxed over 100 starts in a cell, in its voids and its bonds, and at each charge r²SCAN relaxed the lowest few and some others. The guest replaces no atom, so a slow reaction with the film could end lower. A charge has values only if r²SCAN leaves no loose electron, hole or spin in the film in at least half of the cells, though the film's own bonds may take up or give a pair of electrons. A level under 0 or over the gap lies in a band. Two of the film's atoms count as bonded up to 0.33 Å over their covalent radii's sum, unless both are Si, Ge, B or P and they share two or more N, O or C neighbours. A bond is listed as broken or made only if their distance also changes by over 0.5 Å, and a metal's contacts with metals, Si or Ge aren't listed.", "stablest_charge_at_mid-gap": {"r²SCAN": "0", "r²SCAN+rVV10": "0", "PBEsol": "0", "HSE06": "0", "DD-PBE0": "0"}, "its_mean_energy_of_solution_eV": {"from_its_crystal": {"r²SCAN+rVV10": 1.71, "PBEsol": 1.71}, "from_the_free_atom": {"r²SCAN+rVV10": -2.35, "PBEsol": -2.44, "HSE06": -1.76, "DD-PBE0": -1.76}}, "references'_moments_μB": {"the_free_atom": 2.0}, "mean_charge_levels_over_the_valence_edge_eV": {"r²SCAN+rVV10": {"+1/0": -0.42}, "PBEsol": {"+1/0": -0.44}, "HSE06": {"+1/0": -0.16}, "DD-PBE0": {"+1/0": 0.25}}, "methods_agree_on": {"the_stablest_charge": true, "the_sign_from_its_crystal": true, "the_sign_from_the_free_atom": true}, "by_charge": {"0": {"mean_from_its_crystal_eV": {"r²SCAN+rVV10": 1.71, "PBEsol": 1.71}, "mean_from_the_free_atom_eV": {"r²SCAN+rVV10": -2.35, "PBEsol": -2.44, "HSE06": -1.76, "DD-PBE0": -1.76}, "r²SCAN_lowest_sites": {"cell 1": {"from_its_crystal_eV": 1.8, "the_same_in_VASP_6.6.1_eV": 1.8, "film's_bonds_changed": "none", "neighbours_Å": "C 2.04, C 2.06, C 2.43", "guest's_Bader_charge_e": 0.57, "cell's_moment_μB": 0, "highest_filled_level": {"over_the_film's_valence_edge_eV": 0.14, "share_on_the_guest": 0.25}}, "cell 2": {"film's_bonds_changed": {"broken": {"C–C": 1}}, "neighbours_Å": "H 1.91, C 1.98, C 2.04", "guest's_Bader_charge_e": 0.81, "cell's_moment_μB": 0}}}, "+1": {"mean_from_its_crystal_eV": {"r²SCAN+rVV10": 3.33, "PBEsol": 3.26}, "mean_from_the_free_atom_eV": {"r²SCAN+rVV10": -0.73, "PBEsol": -0.89, "HSE06": -0.02, "DD-PBE0": 0.0}, "r²SCAN_lowest_sites": {"cell 1": {"from_its_crystal_eV": 3.29, "the_same_in_VASP_6.6.1_eV": 3.3, "charge_correction_in_that_eV": 0.46, "film's_bonds_changed": "none", "neighbours_Å": "C 2.21, C 2.33, C 2.38", "guest's_Bader_charge_e": 0.67, "cell's_moment_μB": 1.0, "guest's_Hirshfeld_moment_μB": 0.34, "atoms_within_3.6_Å_of_the_guest_xyz": "C 0.56 1.26 1.73; C -1.94 0.90 0.92; H 0.00 -1.87 1.42; C -2.14 -0.47 0.93; C 1.25 0.08 2.06; H -1.07 2.23 -0.45; H 1.05 2.09 1.22; H -0.80 1.21 -2.38; C -2.10 1.92 -0.19; H 0.64 -2.81 -0.22; H -1.26 -1.42 -2.32; C -0.40 -1.74 2.44; H 2.77 -1.44 0.16; C -1.87 -1.26 2.22; C 0.50 -0.69 3.10; C -1.85 0.95 -2.47; C -0.50 1.53 2.82; C 2.63 -0.29 1.94; C -2.66 1.35 -1.48; C -1.96 1.55 2.28; C -3.42 -1.02 0.29; C 3.26 -1.05 1.05"}, "cell 2": {"film's_bonds_changed": {"broken": {"C–H": 1}}, "neighbours_Å": "H 1.56, C 2.08, C 2.19, C 2.25", "guest's_Bader_charge_e": 0.88, "cell's_moment_μB": 1.0, "guest's_Hirshfeld_moment_μB": 0.15, "atoms_within_3.6_Å_of_the_guest_xyz": "H -0.06 1.55 0.18; C -1.88 -0.47 -0.75; C -1.32 -0.50 1.67; C -2.17 0.05 0.59; H 1.01 -1.02 1.76; H -1.84 -1.54 -0.81; C -1.12 0.40 2.74; H 0.58 -2.95 0.60; C -2.30 0.12 -2.07; H 1.31 -0.24 -2.81; H 3.17 -0.51 -0.21; H -1.38 -2.94 0.15; C 1.21 -1.95 2.31; C -1.76 1.47 -2.39; C -2.96 1.18 0.93; C -1.38 -2.03 2.24; H -0.12 -1.28 -3.08; H 2.22 -2.61 -0.81; C 1.49 -2.97 1.20; C -1.94 -2.76 1.06"}}}}, "charges_with_no_value": {"+2": "In r²SCAN a hole lies in the film, or in a new bond between its anions, in most or all of the cells."}, "doubts": ["Some of these results are doubtful; see the notes after them."], "notes_on_the_results": {"doubts": ["No lower charge than the stablest was tried.", "At charge 0 in cell 2, a site that was lower only by the film's own settling was passed over.", "At charge +1 in cell 2, in r²SCAN, r²SCAN+rVV10, PBEsol, HSE06 and DD-PBE0, a hole lies in the film, or in a new bond between its anions.", "At charge +1 in cell 2, the film ends 0.69 eV lower in r²SCAN once the guest is taken out again, and that gain isn't counted."]}, "run_times": ["relaxations with a learned potential, and not DFT, 12 runs (151 atoms): 5 to 31 s each on one shared H100.", "relaxations at each charge, in r²SCAN at the searches' cutoff, in our DFT code, 2 runs (151 atoms): 1,129 to 2,188 s each on 8 vCPUs (AMD EPYC, Intel Xeon).", "single points in r²SCAN, then r²SCAN+rVV10, then PBEsol, with the search for lower states, in our DFT code, 6 runs (150 to 151 atoms): 64 to 300 s each on 8 vCPUs (AMD EPYC, AMD EPYC 9755, Intel Xeon).", "single points in HSE06, then DD-PBE0, with the search for lower states, in our DFT code, 2 runs (150 atoms): 14 s each on one H200.", "relaxations of the film with the guest taken out, in r²SCAN at the searches' cutoff, in our DFT code, 4 runs (150 atoms): 97 to 355 s each on 4 vCPUs (AMD EPYC, AMD EPYC 9755, Intel Xeon).", "single points in HSE06, then DD-PBE0, with the search for lower states, in our DFT code, 4 runs (151 atoms): 24 to 40 s each on one H100.", "relaxations at each charge, in r²SCAN at the searches' cutoff, in our DFT code (151 atoms): 184 s on 4 vCPUs (AMD EPYC 9755).", "single points in r²SCAN, with the search for lower states, in our DFT code, 2 runs (150 atoms): 78 to 113 s each on 8 vCPUs (AMD EPYC 9755).", "the free atom in r²SCAN, in our DFT code (1 atoms): 193 s on 8 vCPUs (AMD EPYC).", "the free atom in r²SCAN+rVV10, in our DFT code (1 atoms): 156 s on 8 vCPUs (AMD EPYC).", "the free atom in PBEsol, in our DFT code (1 atoms): 48 s on 8 vCPUs (AMD EPYC).", "the free atom in HSE06, in our DFT code (1 atoms): 116 s on 8 vCPUs (AMD EPYC).", "the free atom in DD-PBE0, in our DFT code (1 atoms): 61 s on 8 vCPUs (AMD EPYC).", "the guest's own crystal, relaxed in r²SCAN, in our DFT code (2 atoms): 9 s on 8 vCPUs (AMD EPYC).", "the guest's own crystal, relaxed in r²SCAN+rVV10, in our DFT code (2 atoms): 16 s on 8 vCPUs (AMD EPYC).", "the guest's own crystal, relaxed in PBEsol, in our DFT code (2 atoms): 8 s on 8 vCPUs (AMD EPYC)."]}